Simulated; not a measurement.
{"property": "migration barrier of a dopant or an impurity", "host": "ZnS", "host_structure": "zinc-blende", "guest": "Cr", "defect": "interstitial Cr", "charge": 1, "unpaired_electrons": 5, "choice_of_charge": "A rough first look in r²SCAN tried the charges +3, +2, +1 and 0. This one was taken as the lowest of those over part of the gap. It needn't be the stable one at a given Fermi level.", "definition": "The highest point of the lowest path that was found on which the guest can travel without end in at least one direction, counted from the defect's lowest form (a form is a relaxed local minimum), at a fixed charge and spin. As for diffusion in equilibrium, the path needn't pass through that form, though a guest that starts there has to get out of it first. The guest may take a host atom's site while that atom stays beside it (within 3.3 Å for the lowest form, unless the path has a lower one, and about 4.7 Å on the way, or 0.3 Å more in the larger cell). It leaves out the energy to form the defect, and any trapping at others.", "method": "Plane-wave PAW DFT in our DFT code, on the host's r²SCAN lattice, with the supercell fixed and all atoms free. Forms were relaxed from many starts and joined by climbing-image elastic bands, in r²SCAN at 420 eV, in 64 sites with 2×2×2 k-points. The search then went on from its low forms and hops in 216 sites with one mean-value k-point. In all it took 48 relaxations and 14 bands in r²SCAN. r²SCAN's barrier is from single points on the deciding structures, at 520 eV with 2×2×2 k-points. HSE06's adds to each of those the change from r²SCAN to HSE06 in the 64-site cell, where both relaxed the forms and the bands. HSE06 had no search of its own. The number of unpaired electrons was held, and a path on which it changes could be lower. A charged cell has a uniform background, and no correction, which would nearly cancel in a barrier. There is no zero-point, thermal, spin–orbit or added dispersion term.", "known_errors": "Against measured barriers of interstitials, r²SCAN missed 13 in covalent semiconductors, mostly silicon, by 0.11 eV on average (at worst 0.75 too low); 5 of H, Li and He in TiO₂, SnO₂ and In₂O₃ by 0.42 eV on average (at worst 1.15 too low); and 10 loosely measured ones, most in nitrides, by 0.43 eV on average (at worst 1.15 too low). HSE06 did about as well. None was of a halogen or in HfO₂, ZrO₂ or Al₂O₃, and a measured barrier can include trapping or be along a harder direction. The search can miss a lower form or path. A second one, with other random starts and twice the effort, moved 3 of 97 barriers by over 0.1 eV. VASP, on the same structures, came within 0.02 eV of 18 r²SCAN barriers of closed-shell defects in hosts with a gap, on average, and 0.11 at worst.", "migration_barrier_eV": {"r2SCAN": 0.54, "HSE06": 0.57}, "r2SCAN_barrier_is_for_travel": "in all three dimensions", "directions": {"about": "These are r²SCAN's as relaxed, and those by extent count from form A. Directions and planes are in the conventional cell, and stand for their equivalents, which together may span more dimensions than one path does. All but the lowest had a lighter search, and so are upper bounds.", "r2SCAN_barriers_by_extent_of_travel_eV": {"in all three dimensions": 0.54}}, "path": {"about": "Structures and energies here are r²SCAN's as relaxed, before the final single points, and energies count from form A. A letter stands for all of a form's copies by symmetry, and a hop may be taken either way. Up to five of the lowest forms are listed, with those on the path. Other atoms than those named may lie well off their sites.", "forms": {"A": {"r2SCAN_energy_eV": 0.0, "is": "Cr between the sites. Nearest to the guest are 4 S at 2.41 to 2.42 Å and 6 Zn at 2.81 Å."}, "B": {"r2SCAN_energy_eV": 0.38, "is": "Cr between the sites. Nearest to the guest are 4 Zn at 2.58 Å and 6 S at 2.68 to 2.69 Å."}, "C": {"r2SCAN_energy_eV": 0.86, "is": "Cr on a site of Zn, with a displaced Zn atom 2.6 Å from it. Nearest to the guest are 4 S at 2.41 to 2.49 Å and 1 Zn at 2.59 Å."}}, "hops": [{"hop": 1, "between": ["A", "B"], "largest_moves": "Cr by 2.3 Å", "r2SCAN_energies_along_it_eV": [0.0, 0.3, 0.54, 0.49, 0.41, 0.38], "is_the_highest": true}], "a_sequence_of_hops_that_repeats": [1, 1], "at_the_highest_saddle": "Nearest to the guest are 3 S at 2.36 Å and 3 Zn at 2.53 Å."}, "r2SCAN_as_relaxed_by_sites_in_the_supercell_eV": {"64": 0.55, "216": 0.54, "64, for the larger cell's form and saddle": 0.55}, "structures": {"about": "The cells are the host's r²SCAN ones. The atoms are those within 4.5 Å of the guest, in Å from it, as r²SCAN relaxed them. The saddle needn't lie beside the lowest form.", "space_group": "F-43m (216)", "conventional_cell_ang": [[5.389, 0.0, 0.0], [0.0, 5.389, 0.0], [0.0, 0.0, 5.389]], "supercell_ang": [[0.0, -16.167, 0.0], [-16.167, 0.0, 0.0], [0.0, 0.0, -16.167]], "lowest_form": ["Cr 0.00 0.00 0.00", "S -1.39 -1.39 -1.40", "S -1.39 1.40 1.40", "S 1.40 1.39 -1.39", "S 1.40 -1.39 1.39", "Zn -2.81 0.00 0.00", "Zn 0.00 -2.81 0.00", "Zn 0.00 0.00 -2.81", "Zn 0.00 0.00 2.81", "Zn 0.00 2.81 0.00", "Zn 2.81 0.00 0.00", "S -4.06 1.36 -1.36", "S -4.06 -1.36 1.36", "S -1.36 -4.06 1.36", "S -1.36 1.36 -4.06", "S -1.36 -1.36 4.06", "S -1.36 4.06 -1.36", "S 1.37 -4.06 -1.36", "S 1.36 -1.36 -4.06", "S 1.37 1.36 4.06", "S 1.36 4.06 1.36", "S 4.06 -1.36 -1.36", "S 4.07 1.36 1.36"], "highest_saddle": ["Cr 0.00 0.00 0.00", "S 0.65 2.18 -0.65", "S -2.18 -0.65 -0.65", "S 0.65 -0.65 2.18", "Zn 2.25 0.83 0.83", "Zn -0.83 -2.25 0.83", "Zn -0.83 0.83 -2.25", "Zn 1.95 -1.95 -1.95", "S 0.61 -0.61 -3.34", "S 3.34 -0.61 -0.61", "S 0.61 -3.34 -0.61", "S -2.06 2.06 2.06", "Zn -0.74 0.74 3.47", "Zn -0.74 3.47 0.74", "Zn -3.47 0.74 0.74"]}, "warnings_in_any_run_including_those_set_aside": {"cutoff_below_recommended": "The cutoff of 420 eV is below the recommended 500 eV.", "neb_end_point": "The first end point is at least 0.367 eV higher than another geometry on the same side of the energy maximum, so the barrier from this end point is underestimated.", "neb_electronic_states": "The barrier may be based on energies from two different electronic states."}, "run_times": ["a first look at one charge, with several r²SCAN relaxations side by side, in our DFT code (65 atoms): 1,578 s on 16 vCPUs (AMD EPYC).", "a stretch of the search, which is many r²SCAN relaxations and elastic bands, in our DFT code (65 atoms): 6,379 s on 16 vCPUs (AMD EPYC).", "r²SCAN single point, in our DFT code, 2 runs (65 atoms): 100 to 118 s each on 16 vCPUs (AMD EPYC).", "a stretch of the search, which is many r²SCAN relaxations and elastic bands, in our DFT code (217 atoms): 1,917 s on 32 vCPUs (AMD EPYC).", "r²SCAN single point, at the higher cutoff and on the finer mesh, in our DFT code, 2 runs (217 atoms): 646 to 958 s each on 16 vCPUs (AMD EPYC).", "relaxations in r²SCAN and then in HSE06, in our DFT code (65 atoms): 392 s on 16 vCPUs (AMD EPYC).", "elastic bands in r²SCAN and then in HSE06, with their ends' relaxations, in our DFT code (65 atoms): 1,092 s on 16 vCPUs (AMD EPYC).", "HSE06 single point, in our DFT code (65 atoms): 270 s on 16 vCPUs (AMD EPYC)."]}